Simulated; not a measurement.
{"formula": "CuP2", "space_group": "P2_1/c", "property": "the gap and the moments in a hybrid functional", "method": {"name": "a hybrid functional, starting from the crystal as relaxed in r²SCAN", "program": "dft", "settings": {"hybrid": "PBE0"}, "run_in": "PBE0", "as_run": ["The DFT code calculated the crystal as relaxed in r²SCAN, with no atom moved, in PBE0, which has 25% exact exchange at every range, with the rest of exchange and correlation from PBE."], "in_general": "Bands and any moments are made self-consistent in the hybrid from the ground state's magnetic order, with atoms held and without spin–orbit coupling. The less a crystal screens, the more exact exchange it needs. In our tests against 125 nonmagnetic solids' measured gaps, HSE06 was mostly nearer where PBE0 gave under 5 eV, which averaged 0.5 too wide. PBE0 was nearer above. Beyond 6.5 eV both fell short. The DFT code gives the levels and the moments, and our own scripts find the band edges among them."}, "notes": ["The DFT code calculated the crystal as relaxed in r²SCAN, with no atom moved, in PBE0, which has 25% exact exchange at every range, with the rest of exchange and correlation from PBE."], "values": {"band_gap_by_PBE0_in_eV": 2.19}, "structure": {"cell": {"a": 5.769, "b": 4.793, "c": 7.506, "beta": 112.53}, "sites": [["Cu", "4e", 0.1459, 0.0398, 0.42], ["P", "4e", 0.2448, 0.7202, 0.6996], ["P", "4e", 0.4072, 0.1164, 0.0807]], "relaxed_in": "r²SCAN", "starting_structure": "a measured one from the Crystallography Open Database"}, "notes_on_the_results": {"notes": ["Band gap (PBE0): 2.19 eV, indirect, from a point near k = (0, 0.36, 0) to a point near k = (0.07, 0, 0.19). The least direct gap is 2.21 eV, at a point near k = (0, 0, 0.19). r²SCAN's own gap is 1.00 eV, from a point near k = (0.02, 0, −0.23) to a point near k = (0.07, 0, 0.19), and its least direct gap is 1.02 eV. Here k is in the reciprocal axes of the conventional cell."]}, "run_times": {"this_calculation": ["PBE0 single point with band energies (12 atoms, 80 k-points, bands at 10 k-points): 31 s on 16 vCPUs (AMD EPYC)."]}}